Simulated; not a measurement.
{"formula": "RbLaHg2Br8", "space_group": "P-1", "property": "relaxed structure and formation energy", "method": {"name": "r²SCAN+rVV10", "program": "dft", "known_error": "On layered crystals in our tests, it missed measured formation enthalpies by 0.08 eV per atom and volumes by 1.9% on average. Its competing phases and elements may have used any of our builds. Put on one zero, their energies agreed within 0.13 meV per atom in nine of ten, but about one magnetic run in fifty ended in another state."}, "notes": ["The values with spin–orbit coupling rest on a further run, with no atom moved. All the others leave it out.", "The hull is built from a list of measured and predicted phases of these elements, in the same method. Most of those were relaxed by a learned potential and then loosely by DFT, which in a few left the potential's cell as it was.", "A label such as Br1 counts that element's sites, in the structure's order.", "Our list of phases has no other structure of this formula, so none was compared.", "The gap of a halide in r²SCAN+rVV10 is typically 25 to 35% too narrow, by our tests."], "caution": "Some of these results are doubtful; see the notes after them.", "values": {"formation_energy_eV_per_atom": -1.3, "energy_above_hull_meV_per_atom": 86, "cohesive_energy_eV_per_atom": 2.83, "band_gap_eV": 2.43, "gap_is_direct": true, "least_direct_gap_eV": 2.43, "density_g_per_cm3": 4.93, "volume_Å3_per_atom": 35.48, "magnetic_order": "none", "formation_energy_with_spin_orbit_eV_per_atom": -1.296, "band_gap_with_spin_orbit_eV": 2.4, "least_direct_gap_with_spin_orbit_eV": 2.4, "dimensions_of_bonding": 2, "is_polar": false, "nearest_neighbours_Å": {"Hg–Br": 2.52, "La–Br": 2.92, "Rb–Br": 3.45}, "neighbours": {"Rb": "8 Br (6 at 3.45 to 3.63 and 2 at 4.12 Å) [2 more Br at 4.48 Å]", "La": "6 Br (2 at 2.92, 2 at 2.96 and 2 at 2.97 Å) [LaBr₆ octahedron, angles 83 to 97°]", "Hg": "5 Br (2 at 2.52 to 2.57 and 3 at 2.90 to 3.09 Å, the nearest two 166° apart)", "Br1 and Br2": "1 Hg at 2.90 to 3.01 Å, 1 La at 2.92 to 2.96 Å and 1 Rb at 3.46 to 3.63 Å", "Br3": "1 Hg at 2.57 Å and 1 La at 2.97 Å", "Br4": "2 Hg at 2.52 and 3.09 Å (96° apart) and 2 Rb at 3.45 and 4.12 Å"}, "shortest_distances_of_other_pairs_Å": {"La–Hg": 3.85}, "lowest_mixture_of_other_formulas": [{"formula": "HgBr2", "space_group": "Cmc2_1", "share_of_atoms": 0.5, "formation_energy_eV_per_atom": -0.542, "structure_is_from": "the Materials Project"}, {"formula": "Rb2LaBr5", "space_group": "Pnma", "share_of_atoms": 0.333, "formation_energy_eV_per_atom": -2.195, "structure_is_from": "the Materials Project"}, {"formula": "LaBr3", "space_group": "P6_3/m", "share_of_atoms": 0.167, "formation_energy_eV_per_atom": -2.301, "structure_is_from": "the Materials Project"}], "energy_above_that_mixture_meV_per_atom": 86}, "structure": {"cell": {"a": 6.706, "b": 7.081, "c": 10.227, "alpha": 114.45, "beta": 93.15, "gamma": 102.58}, "sites": [["Rb", "1a", 0, 0, 0], ["La", "1b", 0, 0, 0.5], ["Hg", "2i", 0.4806, 0.2421, 0.7985], ["Br", "2i", 0.0809, 0.7119, 0.2126], ["Br", "2i", 0.1709, 0.8087, 0.6685], ["Br", "2i", 0.4227, 0.2902, 0.5645], ["Br", "2i", 0.5124, 0.2774, 0.0552]], "relaxed_in": "r²SCAN+rVV10", "before_relaxation": {"source": "a calculated one from the Alexandria database", "space_group": "P-1", "cell": {"a": 6.963, "b": 8.141, "c": 10.21, "alpha": 112.33, "beta": 93.07, "gamma": 95.62}, "sites": [["Rb", "1a", 0, 0, 0], ["La", "1b", 0, 0, 0.5], ["Hg", "2i", 0.4341, 0.2607, 0.802], ["Br", "2i", 0.1729, 0.8016, 0.2352], ["Br", "2i", 0.2379, 0.8778, 0.68], ["Br", "2i", 0.3107, 0.3183, 0.5808], ["Br", "2i", 0.4272, 0.2967, 0.0603]]}}, "notes_on_the_results": {"notes": ["DFT reaches this structure both by itself and after a learned potential has taken the relaxation's first steps. No distortion of lower symmetry was looked for, except any that an order of spins or orbitals brings, so the crystal may be unstable against one.", "The crystal's relaxation moved far from the starting structure.", "Through its 6 Br, La shares edges with 2 Hg, and corners with 2 Hg. Through its 5 Br, Hg shares edges with 1 La and 1 Hg, and a corner with 1 La. That count leaves out Rb.", "The strongest bonds, judged by their lengths, form layers, and the shortest contact between those is Hg–Br at 3.09 Å.", "The formation energy is relative to bcc Rb, double hcp La, solid Hg and solid Br₂.", "No moments survive from a start with parallel spins.", "The band gap is direct, at Γ."]}, "run_times": {"relaxation_and_ground_state": ["The learned potential PET-MAD, first guess at the structure, which DFT may not use (12 atoms): 12 s on 4 vCPUs (AMD EPYC).", "r²SCAN+rVV10 single point, 2 runs (12 atoms, 24 k-points, spin-polarised): 9 to 10 s each on 16 vCPUs (Intel Xeon).", "r²SCAN+rVV10 single point (12 atoms, 18 k-points): 13 s on 4 vCPUs (Intel Xeon).", "r²SCAN+rVV10 relaxation, 5 runs (12 atoms): from 4 s (18 k-points, 2 steps) to 15 s (112 k-points, 2 steps) on 16 vCPUs (Intel Xeon), summing to 50 s.", "r²SCAN+rVV10 single point with band energies, 2 runs (12 atoms, 24 k-points): 8 s (bands at 29 k-points) and 13 s (bands at 116 k-points) on 16 vCPUs (Intel Xeon).", "r²SCAN+rVV10+SOC single point with band energies (12 atoms, 18 k-points, bands at 13 k-points): 20 s on 16 vCPUs (Intel Xeon).", "Together these used 31 vCPU-minutes."]}}